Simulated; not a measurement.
{"material": "amorphous SiO₂/largely crystalline HfO₂ with an oxide layer of Ta, at 10.9×10¹⁴ cations/cm²", "family": "thinner and thicker dipole layers between amorphous silica and largely crystalline hafnia", "design": {"dopant": "Ta", "codopant": null, "share": 50, "cations": 12}, "added_cations_1e14_per_cm2": {"Ta": 10.88}, "method": "Learned potentials made this structure. NEP89 quenched the two films, and PET-MAD relaxed them, and then, with every mass set to 25 u, melted the middle of the stack at 5000 K, held it at 3200 K for 4.5 ps, cooled it to 1400 K in 9 ps and then to 100 K, and relaxed it. r²SCAN at 500 eV (PAW, Γ point, dipole correction) then relaxed it for up to 12 steps, towards 0.12 eV/Å. Atoms tagged 0 stayed where the potentials put them, and those tagged 2 moved as one body. The undoped stacks' and crystalline oxides' values were calculated beforehand in the DFT code, with the same PAW files. A threshold shift is the vacuum step of a blank, which is the same stack with a layer of HfO₂, less this stack's. The blank's layer has as many cations as this one. What HSE06 adds to the blank is taken from a blank with eight. No cell was tested for whether bonds still join the silica to the hafnia.", "check_against_measurements": "At this dose the method failed its check. With La, Al and Y, mean shifts from the blank were 0.37 V off, where predicting no shift gives 0.29, though the three came out in the measured order. From the stack with no layer, which wasn't the check's zero, they were 0.20 V off. The measured values were interpolated or scaled from other doses, and the other elements and quantities are unchecked at this one. Measured with Ta alone, in other stacks: about +0.1 V from a cap of unknown dose (Sato et al., VLSI Symposium 2008).", "limits": "There is no silicon channel, gate metal or fixed charge, and the layer was put at the interface by hand. The potentials have no explicit long-range electrostatics. PET-MAD's energies favour large dipoles more than r²SCAN's do, so it probably exaggerates differences between layers. The slab's free faces can set its gap. The melt's height is fixed by an assumed volume for each oxide, which the added thickness mostly repeats.", "note": "This is one small glass. Its step scatters from glass to glass by 0.6 to 1.2 V, depending on the layer, so only the mean of many is a prediction. A state's shares are as the DFT code divides it among the atoms, and another division would give other shares.", "zero_of_the_shifts": "The blank only adds HfO₂ to HfO₂, which should shift nothing, yet its vacuum step lies 0.41 ± 0.05 V from that of the stack with no layer, for an unknown cause. So the zero of these shifts is unsure by about that much, and those from the blank were mostly more negative than the measured ones. This layer's mean shift is negative from the blank and positive from the stack with no layer, so the calculation doesn't show which way it moves a threshold.", "threshold_shift_of_all_cells_V": {"mean": -0.365, "standard_error": 0.061, "cells": 128, "mean_from_the_stack_with_no_layer": 0.045}, "r2SCAN": {"vacuum_step_hafnia_less_silica_eV": -1.688, "slab_gap_eV": 3.58, "highest_filled_state_shares": {"O": 0.95, "Si": 0.0, "Hf": 0.05, "Ta": 0.0}, "lowest_empty_state_shares": {"O": 0.32, "Si": 0.0, "Hf": 0.03, "Ta": 0.65}, "threshold_shift_V": -0.383, "largest_force_left_eV_per_angstrom": 0.044, "dopants": {"Ta": {"effective_coordination_number": 4.84, "oxygen_bond_angstrom": 1.926, "share_of_its_oxygens_on_Si": 0.12, "share_of_its_oxygens_on_Hf": 0.44}}, "Si_O_Si_bridges": 46, "oxygens_on_one_Si": 5, "O_O_bonds": 0}, "structure_from_the_learned_potentials": {"cell_angstrom": [10.5, 10.5, 32.0], "elements": "O O O Si O O Si Si O O O O O O Si O O Si Si O O O Si O O Si Si Si Si O O O Si Si O O O O O O O O O Si O Si O O O O O O Si Si Si O Si O Si O Si O O Si O Si Si O O O O O O O Hf Hf O O O Hf O O O Hf O Hf Hf O O O O Hf O Hf O O Hf O Hf O Hf O O Hf O Hf O O O O O O Hf O O O O Hf Hf Hf O O O O O Hf O Hf O O O Hf Hf Hf O O Hf O Hf O O O O O O Ta O Ta O O O Ta O O O Ta Ta O O O O O O O O Ta O O O Ta Ta O O O O O O O O Ta Ta Ta O O O Ta", "tags": "010101000100110001111001111100000010100001110011001100111000000011110011212111122111122221111111211112222122122221112211222111121211211221221121111111111111111111111111111111111111111111", "positions_angstrom": [[1.491, 1.993, 9.02], [2.163, 4.052, 10.599], [9.067, 2.102, 5.514], [4.53, 9.398, 12.838], [9.126, 8.83, 7.672], [3.923, 4.297, 12.346], [10.117, 4.784, 8.396], [3.852, 3.66, 6.683], [1.049, 8.034, 7.738], [5.526, 8.296, 10.158], [8.272, 7.332, 5.671], [5.706, 0.946, 8.241], [7.377, 2.161, 9.907], [0.256, 10.126, 9.22], [5.2, 6.271, 7.298], [8.322, 10.027, 5.476], [3.523, 3.583, 8.243], [0.682, 0.966, 9.97], [2.298, 4.597, 12.164], [0.49, 4.139, 12.487], [8.235, 8.344, 11.472], [2.605, 4.09, 5.771], [10.39, 8.672, 8.674], [1.677, 0.533, 11.176], [9.465, 6.196, 12.007], [8.459, 2.186, 11.095], [6.77, 8.931, 11.023], [9.766, 4.706, 11.505], [1.323, 4.971, 6.145], [8.034, 4.657, 5.868], [4.728, 7.453, 6.292], [4.507, 6.543, 8.745], [7.152, 0.854, 8.992], [3.943, 8.838, 6.588], [2.806, 7.917, 10.365], [4.949, 4.838, 6.593], [10.186, 4.749, 9.966], [9.481, 3.463, 7.692], [6.614, 1.457, 5.795], [8.233, 0.871, 7.773], [0.058, 4.29, 5.406], [7.238, 10.129, 10.029], [3.074, 1.792, 12.953], [4.109, 7.96, 9.405], [1.112, 4.947, 7.773], [1.286, 8.006, 6.126], [9.898, 1.728, 10.546], [3.726, 2.028, 10.333], [4.82, 10.1, 6.161], [6.773, 6.34, 7.559], [8.496, 3.735, 11.587], [10.071, 7.611, 9.822], [9.26, 3.594, 6.075], [5.319, 1.043, 6.651], [2.717, 2.997, 9.502], [3.276, 8.348, 12.834], [3.16, 1.08, 11.501], [9.29, 6.03, 7.756], [9.034, 8.709, 6.047], [0.013, 8.662, 5.398], [8.076, 6.075, 6.675], [2.578, 8.879, 5.737], [1.52, 6.485, 5.648], [8.101, 0.973, 6.15], [6.075, 8.995, 12.508], [2.154, 7.734, 11.839], [9.707, 7.672, 11.388], [2.014, 6.178, 12.17], [3.565, 8.89, 8.167], [4.25, 2.17, 6.255], [4.24, 10.412, 11.619], [8.102, 1.241, 12.351], [6.954, 5.408, 25.896], [7.668, 5.323, 20.586], [4.242, 5.645, 25.996], [4.812, 8.932, 22.348], [0.766, 10.205, 22.603], [8.298, 7.462, 21.757], [1.342, 4.196, 18.911], [4.359, 1.743, 26.035], [8.266, 0.294, 26.038], [4.005, 1.026, 20.106], [7.768, 3.998, 22.922], [9.529, 9.15, 21.968], [4.496, 3.971, 20.579], [7.024, 7.336, 25.209], [1.46, 3.601, 24.426], [5.321, 7.358, 26.429], [0.04, 3.526, 26.015], [8.832, 8.026, 15.883], [9.239, 0.676, 20.928], [4.88, 1.863, 21.757], [6.755, 4.405, 17.702], [2.013, 0.199, 21.063], [8.312, 1.337, 23.612], [9.824, 3.638, 21.47], [9.617, 9.116, 25.831], [2.309, 4.022, 22.546], [9.052, 5.587, 22.241], [4.033, 4.922, 17.235], [1.208, 3.872, 20.829], [8.083, 8.094, 26.602], [8.37, 6.218, 24.065], [9.233, 5.145, 25.589], [5.75, 1.992, 24.602], [6.24, 4.221, 19.627], [2.773, 2.152, 24.954], [4.953, 5.432, 24.181], [1.964, 9.47, 16.178], [2.388, 5.058, 25.433], [3.037, 0.034, 26.195], [8.542, 9.049, 24.12], [6.444, 3.914, 24.447], [4.088, 2.47, 15.558], [3.431, 9.297, 23.846], [2.095, 2.09, 17.567], [10.316, 6.805, 26.075], [4.232, 8.972, 25.665], [4.041, 5.189, 22.243], [3.989, 8.947, 15.935], [4.69, 3.693, 26.51], [5.55, 0.053, 26.155], [8.078, 3.332, 25.494], [2.519, 6.643, 22.996], [0.113, 7.508, 22.816], [7.303, 7.353, 19.984], [2.15, 10.321, 18.944], [9.444, 1.837, 25.372], [5.936, 0.214, 22.466], [0.265, 0.388, 25.983], [2.834, 6.108, 20.529], [8.426, 2.31, 21.861], [6.886, 0.152, 24.53], [4.18, 7.434, 19.696], [9.577, 4.615, 17.559], [2.936, 7.386, 25.891], [1.746, 0.256, 24.462], [6.858, 2.606, 15.715], [1.352, 6.863, 24.684], [5.857, 8.807, 24.262], [0.406, 1.926, 23.926], [0.045, 5.093, 23.924], [0.894, 8.832, 24.798], [5.982, 8.438, 16.161], [5.648, 6.219, 19.29], [7.669, 1.913, 14.113], [9.794, 5.634, 15.115], [9.0, 0.185, 18.984], [3.235, 7.101, 15.428], [3.106, 8.704, 21.126], [1.344, 1.947, 20.559], [3.602, 1.254, 18.253], [3.215, 8.019, 18.042], [9.028, 3.163, 14.094], [8.207, 7.019, 18.2], [1.478, 7.26, 21.452], [9.496, 6.396, 16.992], [4.498, 9.958, 14.339], [5.992, 2.426, 13.281], [9.718, 1.941, 18.486], [0.544, 7.196, 17.628], [0.596, 8.742, 20.54], [5.021, 2.572, 18.172], [3.211, 0.958, 22.512], [5.683, 8.681, 20.257], [4.298, 3.023, 13.732], [8.466, 9.13, 20.016], [0.604, 8.303, 12.018], [1.397, 4.731, 16.26], [3.138, 5.304, 15.686], [1.47, 8.926, 17.815], [2.222, 4.303, 14.007], [5.053, 6.956, 21.976], [6.793, 2.443, 20.696], [0.232, 2.626, 15.76], [10.206, 9.783, 17.949], [0.282, 5.848, 20.952], [4.886, 4.684, 14.871], [7.828, 0.135, 14.876], [0.446, 3.171, 17.637], [7.576, 9.32, 16.185], [5.491, 3.607, 16.589], [7.562, 10.406, 17.767], [4.367, 10.448, 17.233], [5.07, 3.498, 22.865], [0.223, 4.102, 14.609]]}, "structure_after_r2SCAN": {"cell_angstrom": [10.5, 10.5, 32.0], "elements": "O O O Si O O Si Si O O O O O O Si O O Si Si O O O Si O O Si Si Si Si O O O Si Si O O O O O O O O O Si O Si O O O O O O Si Si Si O Si O Si O Si O O Si O Si Si O O O O O O O Hf Hf O O O Hf O O O Hf O Hf Hf O O O O Hf O Hf O O Hf O Hf O Hf O O Hf O Hf O O O O O O Hf O O O O Hf Hf Hf O O O O O Hf O Hf O O O Hf Hf Hf O O Hf O Hf O O O O O O Ta O Ta O O O Ta O O O Ta Ta O O O O O O O O Ta O O O Ta Ta O O O O O O O O Ta Ta Ta O O O Ta", "tags": "010101000100110001111001111100000010100001110011001100111000000011110011212111122111122221111111211112222122122221112211222111121211211221221121111111111111111111111111111111111111111111", "positions_angstrom": [[1.491, 1.993, 9.02], [2.194, 4.065, 10.625], [9.067, 2.102, 5.514], [4.52, 9.403, 12.907], [9.126, 8.83, 7.672], [3.915, 4.38, 12.426], [10.117, 4.784, 8.396], [3.852, 3.66, 6.683], [1.049, 8.034, 7.738], [5.521, 8.317, 10.147], [8.272, 7.332, 5.671], [5.706, 0.946, 8.241], [7.38, 2.15, 9.938], [0.29, 10.109, 9.263], [5.2, 6.271, 7.298], [8.322, 10.027, 5.476], [3.523, 3.583, 8.243], [0.694, 0.971, 10.0], [2.298, 4.647, 12.19], [0.554, 4.172, 12.536], [8.217, 8.33, 11.48], [2.605, 4.09, 5.771], [10.39, 8.672, 8.674], [1.678, 0.617, 11.246], [9.501, 6.2, 12.016], [8.461, 2.191, 11.133], [6.757, 8.934, 11.03], [9.824, 4.706, 11.528], [1.323, 4.971, 6.145], [8.034, 4.657, 5.868], [4.728, 7.453, 6.292], [4.507, 6.543, 8.745], [7.152, 0.854, 8.992], [3.943, 8.838, 6.588], [2.814, 7.966, 10.374], [4.949, 4.838, 6.593], [10.202, 4.736, 9.973], [9.481, 3.463, 7.692], [6.614, 1.457, 5.795], [8.233, 0.871, 7.773], [0.058, 4.29, 5.406], [7.243, 10.131, 10.041], [3.096, 1.912, 13.041], [4.109, 7.966, 9.403], [1.112, 4.947, 7.773], [1.286, 8.006, 6.126], [9.886, 1.7, 10.572], [3.725, 2.048, 10.377], [4.82, 10.1, 6.161], [6.773, 6.34, 7.559], [8.549, 3.739, 11.626], [10.059, 7.613, 9.824], [9.26, 3.594, 6.075], [5.319, 1.043, 6.651], [2.723, 3.001, 9.515], [3.253, 8.375, 12.864], [3.159, 1.164, 11.599], [9.29, 6.03, 7.756], [9.034, 8.709, 6.047], [0.013, 8.662, 5.398], [8.076, 6.075, 6.675], [2.578, 8.879, 5.737], [1.52, 6.485, 5.648], [8.101, 0.973, 6.15], [6.046, 8.986, 12.509], [2.145, 7.78, 11.839], [9.702, 7.682, 11.39], [2.003, 6.222, 12.132], [3.565, 8.89, 8.167], [4.25, 2.17, 6.255], [4.223, 10.488, 11.759], [8.099, 1.317, 12.443], [7.404, 5.638, 26.156], [8.106, 5.558, 20.786], [4.691, 5.875, 26.256], [5.238, 9.191, 22.614], [1.219, 10.43, 22.848], [8.769, 7.672, 22.008], [1.636, 4.433, 19.112], [4.808, 1.973, 26.295], [8.715, 0.524, 26.298], [4.421, 1.29, 20.272], [8.208, 4.227, 23.161], [9.966, 9.379, 22.224], [4.99, 4.198, 20.805], [7.473, 7.566, 25.469], [1.909, 3.831, 24.686], [5.77, 7.588, 26.689], [0.489, 3.756, 26.275], [9.118, 8.259, 16.086], [9.702, 0.888, 21.213], [5.34, 2.104, 21.912], [6.931, 4.627, 17.81], [2.45, 0.448, 21.316], [8.754, 1.581, 23.868], [10.288, 3.85, 21.73], [10.066, 9.346, 26.091], [2.754, 4.263, 22.792], [9.494, 5.8, 22.505], [4.196, 5.14, 17.334], [1.655, 4.14, 21.05], [8.532, 8.324, 26.862], [8.818, 6.448, 24.325], [9.682, 5.375, 25.849], [6.199, 2.222, 24.862], [6.694, 4.485, 19.807], [3.222, 2.382, 25.214], [5.402, 5.662, 24.441], [2.2, 9.603, 16.501], [2.837, 5.288, 25.693], [3.486, 0.264, 26.455], [8.991, 9.279, 24.38], [6.893, 4.144, 24.707], [4.13, 2.712, 15.685], [3.874, 9.554, 24.117], [2.26, 2.242, 17.802], [10.765, 7.035, 26.335], [4.681, 9.202, 25.925], [4.499, 5.399, 22.512], [4.22, 9.078, 16.158], [5.139, 3.923, 26.77], [5.999, 0.283, 26.415], [8.526, 3.562, 25.754], [2.99, 6.877, 23.274], [0.572, 7.746, 23.102], [7.7, 7.606, 20.273], [2.546, 10.491, 19.236], [9.893, 2.067, 25.632], [6.381, 0.448, 22.696], [0.714, 0.618, 26.243], [3.26, 6.295, 20.805], [8.872, 2.544, 22.108], [7.335, 0.382, 24.79], [4.585, 7.65, 19.972], [9.803, 4.877, 17.879], [3.385, 7.616, 26.151], [2.195, 0.486, 24.722], [6.951, 2.834, 15.773], [1.801, 7.093, 24.944], [6.306, 9.037, 24.522], [0.856, 2.155, 24.188], [0.487, 5.317, 24.182], [1.343, 9.062, 25.058], [6.217, 8.635, 16.413], [6.052, 6.453, 19.527], [7.752, 2.035, 14.211], [9.892, 5.738, 15.335], [9.321, 0.445, 19.27], [3.398, 7.278, 15.602], [3.515, 8.918, 21.406], [1.822, 2.212, 20.802], [3.823, 1.428, 18.443], [3.549, 8.189, 18.326], [9.153, 3.249, 14.176], [8.492, 7.312, 18.421], [1.918, 7.483, 21.744], [9.741, 6.614, 17.213], [4.551, 9.908, 14.434], [6.027, 2.517, 13.405], [9.954, 2.236, 18.791], [0.795, 7.396, 17.866], [0.995, 8.911, 20.782], [5.207, 2.76, 18.238], [3.701, 1.173, 22.716], [6.073, 8.918, 20.514], [4.34, 3.14, 13.84], [8.81, 9.386, 20.318], [0.592, 8.34, 12.016], [1.544, 4.894, 16.431], [3.267, 5.47, 15.785], [1.786, 9.063, 18.153], [2.241, 4.483, 14.126], [5.484, 7.189, 22.204], [7.269, 2.667, 20.882], [0.285, 2.839, 16.01], [10.595, 10.067, 18.331], [0.715, 6.076, 21.241], [4.968, 4.845, 14.928], [7.946, 0.323, 15.079], [0.689, 3.416, 17.87], [7.824, 9.51, 16.419], [5.634, 3.835, 16.717], [7.924, 10.572, 17.997], [4.587, 10.678, 17.349], [5.534, 3.706, 23.096], [0.3, 4.225, 14.767]]}, "run_times": ["melt and quench of 2 cells with the learned potential PET-MAD, 64 runs (186 atoms): 2,757 to 5,511 s each on 4 vCPUs (AMD EPYC, Intel Xeon).", "r²SCAN relaxation, 128 runs (186 atoms): 140 to 1,916 s each on 16 vCPUs (AMD EPYC, Intel Xeon).", "HSE06 single point, 4 runs (186 atoms): 699 to 1,373 s each on 16 vCPUs (AMD EPYC, Intel Xeon)."]}